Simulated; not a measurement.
{"formula": "Ca2MnIr4Ge3", "space_group": "P-4m2", "property": "magnetic ground state among collinear orders", "method": {"name": "r²SCAN", "program": "dft", "known_error": "On metals of V to Ni other than oxides and halides in our tests, it told rightly whether a magnet has a net moment or is an antiferromagnet in 82 of 96, made strong magnets' net moments 14% too large on average, and gave moments to 13 of 22 that have no magnetic order. Its competing phases and elements may have used any of our builds. Put on one zero, their energies agreed within 0.13 meV per atom in nine of ten, but about one magnetic run in fifty ended in another state."}, "notes": ["The moments are spins alone, and a site's is that within a sphere whose radius is about 0.4 of its atom's shortest bond.", "The values with spin–orbit coupling rest on a further run, with no atom moved and the spins started along c. All the others leave it out.", "Plain r²SCAN's moments in the antiferromagnetic metals that we tested were about right where the measured ones are large, but 1 to 2 μB too high where those are about 2 μB or less. Plain r²SCAN also gives moments, small or large, to many metals that have no magnetic order."], "caution": "Some of these results are doubtful; see the notes after them.", "structure": {"cell": {"a": 4.166, "c": 10.311}, "sites": [["Ca", "2g", 0, 0.5, 0.2532], ["Mn", "1a", 0, 0, 0], ["Ir", "1c", 0.5, 0.5, 0.5], ["Ir", "1d", 0, 0, 0.5], ["Ir", "2g", 0, 0.5, 0.8663], ["Ge", "1b", 0.5, 0.5, 0], ["Ge", "2g", 0, 0.5, 0.6285]], "relaxed_in": "r²SCAN", "starting_structure": "a calculated one from the Alexandria database"}, "values": {"magnetic_order": "antiferromagnetic", "kind_of_order_is_decided_in_this_method": true, "net_moment_μB_per_formula_unit": 0.0, "site_moments_μB": {"Mn": [3.64, -3.64]}, "with_spin_orbit": {"sizes_of_spin_moments_μB": {"Mn": 3.61}}, "without_it_on_the_same_k_points": {"sizes_of_spin_moments_μB": {"Mn": 3.64}}, "list_of_orders": [{"order": "the ground state's order (spins opposed in all of the Mn–Mn pairs at 4.13 Å and none at 10.52 Å)", "energy_meV_per_magnetic_atom": -126}, {"order": "spins opposed in 3/4 of the Mn–Mn pairs at 4.13 Å and none at 10.52 Å", "energy_meV_per_magnetic_atom": -122}, {"order": "spins opposed in all of the Mn–Mn pairs at 4.13 Å and half at 10.52 Å", "energy_meV_per_magnetic_atom": -112}, {"order": "spins opposed in all of the Mn–Mn pairs at 4.13 Å and all at 10.52 Å", "energy_meV_per_magnetic_atom": -99}, {"order": "parallel spins", "energy_meV_per_magnetic_atom": 0}]}, "ground_state": {"method": "r²SCAN", "program": "dft", "energy_above_hull_meV_per_atom": 5}, "notes_on_the_results": {"notes": ["By their coarse meshes of k-points, the list's energies can be several meV off.", "Spins are opposed in all of the Mn–Mn pairs at 4.17 Å and in none at 5.89 Å. The spins form alternating (110) layers, 2.9 Å apart.", "This is the lowest state found from eight collinear starts. The list's distances and energies, per Mn, are from rougher runs with fewer k-points, on the structure relaxed from parallel spins. With the two compared states relaxed and with the full k-points, this state lies 165 meV per Mn below parallel spins. The list leaves out further states, from −68 up.", "By our own fit to the orders' energies, the couplings compete. So a non-collinear order, which this search leaves out, may be lower."]}}